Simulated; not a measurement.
{"formula": "Ti3RhN", "space_group": "Pm-3m", "property": "plasma frequency and Fermi velocity", "method": {"name": "r²SCAN", "program": "The DFT code and BoltzTraP2 26.3.1", "known_error": "In our tests on 28 metals, its plasma frequencies missed the measured ones by 13% in the median and were mostly too high, most of all in the magnets Fe and FeSn, at 1.7 and 2.6 times the measured."}, "notes": ["BoltzTraP2 interpolated the bands from 140 irreducible k-points. The sums over the Fermi surface are at 300 K, without spin–orbit coupling. The plasma frequency is Drude's, unscreened. All electrons are taken to have one mean free path λ, which isn't calculated. Correlations that make electrons heavier are left out."], "caution": "The crystal's structure or ground state is in some doubt; see the notes after the results.", "structure": {"cell": {"a": 4.072}, "sites": [["Ti", "3c", 0, 0.5, 0.5], ["Rh", "1a", 0, 0, 0], ["N", "1b", 0.5, 0.5, 0.5]], "relaxed_in": "r²SCAN", "starting_structure": "a calculated one from the Alexandria database"}, "values": {"plasma_frequency_eV": 4.32, "rms_fermi_velocity_1e5_m_per_s": 3.85, "resistivity_times_mean_free_path_1e-16_ohm_m2": 10.8}, "ground_state": {"method": "r²SCAN", "program": "dft", "energy_above_hull_meV_per_atom": 79, "magnetic_order": "none"}, "notes_on_the_results": {"notes": ["On their own k-mesh, these sums have 0.65 states per eV and atom at the Fermi level.", "The remaining notes are on the crystal's structure and ground state.", "The crystal lies 79 meV per atom above another structure of this formula, one from Alexandria in space group Cmcm."]}, "run_times": {"this_property": ["r²SCAN single point with band energies, 3 runs (5 atoms, 686 k-points): from 5 s (bands at 55 k-points) to 11 s (bands at 320 k-points) on 4 vCPUs (Intel Xeon), summing to 22 s.", "BoltzTraP2, band interpolation and Boltzmann transport, 2 runs (5 atoms, 5 bands): 6 s (140 irreducible k-points) and 7 s (55 irreducible k-points) on 4 vCPUs (AMD EPYC).", "Together these used 2.3 vCPU-minutes."]}}